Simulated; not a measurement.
{"formula": "Sr2EuCu2RuO8", "space_group": "P4/mmm", "property": "relaxed structure and formation energy", "method": {"name": "r²SCAN", "program": "dft", "known_error": "On oxides and halides in our tests, it missed measured formation enthalpies by 0.07 eV per atom and volumes by 1% on average. Its competing phases and elements may have used one too. Put on one zero, their energies agreed within 0.13 meV per atom in nine of ten, but about one magnetic run in fifty ended in another state."}, "notes": ["A learned potential took the relaxation's first steps, and DFT finished it. No distortion of lower symmetry was looked for, except any that an order of spins or orbitals brings, so the crystal may be unstable against one.", "The hull is built from a list of measured and predicted phases of these elements, in the same method. Most of those were relaxed by a learned potential and then loosely by DFT, which in a few left the potential's cell as it was.", "In our tests the cohesive energies of 22 transition metals missed by 0.4 eV per atom on average, and a compound carries its elements' errors in proportion.", "A label such as O1 counts that element's sites, in the structure's order.", "Our list of phases has no other structure of this formula, so none was compared.", "r²SCAN can make the volume of a compound of divalent Eu 5% too small. It also binds trivalent Eu too weakly, by about 0.6 eV for each Eu atom beyond its usual error, in our test against measurement. r²SCAN binds monovalent Cu in oxides too weakly against divalent Cu and the metal, by about 0.1 eV for each Cu atom in our test against measurement. So it makes Cu₂O unstable against CuO and Cu, though the real one is stable.", "The calculation leaves out spin–orbit coupling, which is strong on Ru, and can change or remove the moments, and with them the order and any gap.", "r²SCAN can give a metal moments that are too large, or that the real one lacks, and can choose the wrong order."], "caution": "Some of these results are doubtful; see the notes after them.", "structure": {"cell": {"a": 3.849, "c": 11.538}, "sites": [["Sr", "2g", 0, 0, 0.3073], ["Eu", "1a", 0, 0, 0], ["Cu", "2h", 0.5, 0.5, 0.1419], ["Ru", "1d", 0.5, 0.5, 0.5], ["O", "2e", 0, 0.5, 0.5], ["O", "2h", 0.5, 0.5, 0.3322], ["O", "4i", 0, 0.5, 0.1304]], "relaxed_in": "r²SCAN", "before_relaxation": {"source": "a calculated one from the Open Quantum Materials Database", "space_group": "P4/mmm", "cell": {"a": 3.81, "c": 11.56}, "sites": [["Sr", "2g", 0, 0, 0.2969], ["Eu", "1a", 0, 0, 0], ["Cu", "2h", 0.5, 0.5, 0.138], ["Ru", "1d", 0.5, 0.5, 0.5], ["O", "2e", 0, 0.5, 0.5], ["O", "2h", 0.5, 0.5, 0.3309], ["O", "4i", 0, 0.5, 0.1377]]}}, "values": {"formation_energy_eV_per_atom": -2.022, "energy_above_hull_meV_per_atom": 5, "cohesive_energy_eV_per_atom": 5.06, "band_gap_eV": 0.0, "states_at_fermi_level_per_eV_per_atom": 0.04, "unenhanced_sommerfeld_coefficient_mJ_per_K2_per_mol_of_atoms": 0.1, "density_g_per_cm3": 6.64, "volume_Å3_per_atom": 12.21, "magnetic_order": "antiferromagnetic", "kind_of_order_is_decided_in_this_method": true, "net_moment_μB_per_formula_unit": 0.0, "dimensions_of_bonding": 3, "is_polar": false, "nearest_neighbours_Å": {"Ru–O": 1.92, "Cu–O": 1.93, "Eu–O": 2.44, "Sr–O": 2.74}, "neighbours": {"Sr": "12 O (4 at 2.74, 4 at 2.81 and 4 at 2.94 Å) [SrO₁₂ cuboctahedron]", "Eu": "8 O at 2.44 Å [EuO₈ cube]", "Cu": "5 O (4 at 1.93 and 1 at 2.20 Å) [CuO₅ square pyramid]", "Ru": "6 O (4 at 1.92 and 2 at 1.94 Å) [RuO₆ octahedron]", "O1": "2 Ru at 1.92 Å (180° apart) and 4 Sr at 2.94 Å", "O2": "1 Ru at 1.94 Å, 1 Cu at 2.20 Å (Ru–O–Cu 180°) and 4 Sr at 2.74 Å", "O3": "2 Cu at 1.93 Å (172° apart), 2 Eu at 2.44 Å and 2 Sr at 2.81 Å"}, "shortest_distances_of_other_pairs_Å": {"Eu–Cu": 3.18, "Cu–Cu": 3.27, "Sr–Cu": 3.32, "Sr–Ru": 3.51, "Sr–Eu": 3.55, "Sr–Sr": 3.85, "Eu–Eu": 3.85, "Ru–Ru": 3.85}, "lowest_mixture_of_other_formulas": [{"formula": "Sr2EuRuO6", "space_group": "P2_1/c", "share_of_atoms": 0.714, "formation_energy_eV_per_atom": -2.53, "structure_is_by_analogy": true}, {"formula": "CuO", "space_group": "C2/c", "share_of_atoms": 0.286, "formation_energy_eV_per_atom": -0.771, "structure_is_from": "the Materials Project"}], "energy_above_that_mixture_meV_per_atom": 5}, "notes_on_the_results": {"notes": ["The states at the Fermi level are averaged over about 0.1 eV. Its bands overlap so little that this average may be what gives it most of them, so they and the Sommerfeld coefficient are only rough.", "The formation energy is relative to fcc Sr (ferromagnetic in r²SCAN, unlike the real metal; the moments lower it by about 8 meV per atom), distorted bcc Eu (antiferromagnetic in r²SCAN), fcc Cu, hcp Ru and O₂ molecules.", "Its Eu has a moment of about 6 μB, which marks it as trivalent, or nearly so. The real trivalent ion has no moment in its ground state, since its orbital moment, which is left out here, cancels its spin. r²SCAN also puts its one empty majority-spin 4f level at or just above the Fermi level, which closes any real gap or makes it far too narrow.", "Any gap is under 0.05 eV, as the valence and conduction bands touch or nearly do. r²SCAN puts europium's filled 4f states too high, which often closes a gap. In that functional the crystal's electrons nearly fill whole bands, so the real one may well be a semiconductor."]}, "run_times": {"relaxation_and_ground_state": ["r²SCAN single point, 9 runs (spin-polarised): from 14 s (14 atoms, 128 k-points, light settings) to 36 s (28 atoms, 64 k-points, light settings) on 4 vCPUs, summing to 3.5 min.", "r²SCAN single point, 8 runs (spin-polarised): from 13 s (28 atoms, 64 k-points, light settings) to 31 s (28 atoms, 243 k-points) on 16 vCPUs (AMD EPYC), summing to 2.5 min.", "r²SCAN relaxation, 2 runs (spin-polarised): 17 s (14 atoms, 256 k-points, 6 steps) and 58 s (28 atoms, 147 k-points, 7 steps) on 16 vCPUs (AMD EPYC).", "r²SCAN single point with band energies, 3 runs (28 atoms, 243 k-points, spin-polarised): from 45 s (bands at 10 k-points) to 2.8 min (bands at 224 k-points) on 16 vCPUs (AMD EPYC), summing to 4.9 min.", "Together these used 2.5 vCPU-hours."]}}